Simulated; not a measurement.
{"formula": "LiYGe2O6", "space_group": "C2/c", "property": "band gap", "method": {"name": "HSE06, without phonons or spin–orbit coupling, but for the values that name the coupling", "program": "dft", "known_error": "In our tests on crystals other than halides to which it gave 4 to 6 eV, HSE06 missed 14 measured band gaps by 0.4 eV on average, nearly always too narrow, and 28 edges of absorption by as much, either way."}, "notes": ["Coordinates of k are in the reciprocal axes of the conventional cell."], "values": {"band_gap_eV": 5.59, "gap_type": "indirect", "valence_top_at": "zone-boundary point k = (0, 1, 0)", "conduction_bottom_at": "Γ", "least_direct_gap_eV": 5.71, "least_direct_gap_at": "Γ", "band_gap_with_spin_orbit_eV": 5.59}, "structure": {"cell": {"a": 10.124, "b": 9.638, "c": 5.657, "beta": 110.3}, "sites": [["Li", "4e", 0, 0.2271, 0.25], ["Y", "4e", 0, 0.8862, 0.25], ["Ge", "8f", 0.1936, 0.4164, 0.7091], ["O", "8f", 0.1193, 0.2577, 0.6025], ["O", "8f", 0.1209, 0.0787, 0.1643], ["O", "8f", 0.1388, 0.4584, 0.9671]], "relaxed_in": "r²SCAN", "starting_structure": "a calculated one from the Alexandria database"}, "ground_state": {"method": "r²SCAN", "program": "dft", "energy_above_hull_meV_per_atom": 43, "band_gap_eV": 4.43, "magnetic_order": "none"}, "notes_on_the_results": {"notes": ["Spin–orbit coupling doesn't change the gap in r²SCAN on this structure, and so is taken not to change HSE06's."]}, "run_times": {"this_property": ["HSE06 single point with band energies (20 atoms, 24 k-points, bands at 3 k-points): 10 s on 16 vCPUs (AMD EPYC).", "r²SCAN+SOC single point with band energies (20 atoms, 36 k-points, with a search for the band edges over many further k-points): 7 s on 16 vCPUs (AMD EPYC).", "Together these used 4.5 vCPU-minutes.", "Of these, the runs added for a study of the band edges with spin–orbit coupling (methods run: r²SCAN+SOC) used 1.9 vCPU-minutes.", "A calculation may also rest on runs that weren't added for it."]}}